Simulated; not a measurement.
{"formula": "Ba2BiTcO6", "space_group": "I4/m", "property": "magnetic ground state among collinear orders", "method": {"name": "r²SCAN", "program": "dft", "known_error": "On insulators without a U in our tests, it told rightly whether a magnet has a net moment or is an antiferromagnet in 124 of 135, missed measured ordered moments by 0.4 μB on average, and gave an order to 9 of 22 that really have none. Its competing phases and elements may have used any of our builds. Put on one zero, their energies agreed within 0.13 meV per atom in nine of ten, but about one magnetic run in fifty ended in another state."}, "notes": ["The moments are spins alone, and a site's is that within a sphere whose radius is about 0.4 of its atom's shortest bond. That holds only a third to three quarters of a 4d or 5d ion's spin.", "A label such as O1 counts that element's sites, in the structure's order.", "The values with spin–orbit coupling rest on a further run, with no atom moved and the spins started along c. All the others leave it out."], "caution": "Some of these results are doubtful; see the notes after them.", "structure": {"cell": {"a": 5.942, "c": 8.677}, "sites": [["Ba", "4d", 0, 0.5, 0.25], ["Bi", "2a", 0, 0, 0], ["Tc", "2b", 0, 0, 0.5], ["O", "4e", 0, 0, 0.2657], ["O", "8h", 0.2294, 0.3163, 0]], "relaxed_in": "r²SCAN", "starting_structure": "a calculated one, made by putting other elements into a structure from the Materials Project or the Crystallography Open Database and relaxing it with the learned potential PET-OMat"}, "values": {"magnetic_order": "antiferromagnetic", "kind_of_order_is_decided_in_this_method": false, "net_moment_μB_per_formula_unit": 0.0, "site_moments_μB": {"Tc": [1.09, -1.09], "O1": [0.07, -0.07]}, "with_spin_orbit": {"sizes_of_spin_moments_μB": {"Tc": 1.09}}, "without_it_on_the_same_k_points": {"sizes_of_spin_moments_μB": {"Tc": 1.09}}, "list_of_orders": [{"order": "parallel spins", "energy_meV_per_magnetic_atom": 0}, {"order": "spins opposed in half of the Tc–Tc pairs at 5.95 Å and half at 6.03 Å", "energy_meV_per_magnetic_atom": 1.2}, {"order": "the ground state's order (spins opposed in none of the Tc–Tc pairs at 5.95 Å and all at 6.03 Å)", "energy_meV_per_magnetic_atom": 2.9}, {"order": "spins opposed in all of the Tc–Tc pairs at 5.95 Å and half at 6.03 Å", "energy_meV_per_magnetic_atom": 4.0}]}, "ground_state": {"method": "r²SCAN", "program": "dft", "energy_above_hull_meV_per_atom": 49}, "notes_on_the_results": {"notes": ["The lowest orders lie so close that the rougher and the final runs rank them differently, so the kind of order isn't decided.", "By their coarse meshes of k-points, the list's energies can be several meV off.", "The crystal's relaxation began in space group P-1 with 10 atoms in the primitive cell, and ended within 0.03 Å of the higher symmetry of space group I4/m.", "Spins are parallel out to 5.94 Å, and opposed in all of the Tc–Tc pairs at 6.04 Å and in none at 8.40 Å. The spins form alternating (001) layers, 4.3 Å apart.", "This is the lowest state found from five collinear starts. The list's distances and energies, per Tc, are from rougher runs with fewer k-points, on the structure relaxed from parallel spins. With the two compared states relaxed and with the full k-points, this state lies 1.5 meV per Tc below parallel spins. The list leaves out the state without moments, which lies at +698.", "Without a U, the gap in r²SCAN of a compound with moments on an open d shell can be several times too narrow."]}}